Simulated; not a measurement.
{"formula": "Nb6Mn5Ru", "space_group": "Immm", "property": "optical response and colour of a metal", "method": {"name": "r²SCAN", "program": "dft", "known_error": "In our tests on 21 metals, its reflectance near 633 nm missed the measured one by 4 percentage points in the median, but by 19 to 28 in copper, TiN and AuAl₂, and in an earlier test by 38 in VN."}, "notes": ["The spectrum is that of independent particles, without local fields or spin–orbit coupling. The free electrons' damping isn't calculated, but taken as 0.1 eV. The transitions between bands are smeared by 0.1 eV, and their lifetimes, which would smooth peaks and dips, are left out.", "A reflectance is a flat surface's at normal incidence, and the colour is that of its mirror reflection in daylight. They and ε are means over polarisations. The film is free-standing and has that mean ε, and the sunlight is AM1.5G. The sphere is far smaller than the wavelength, and a value for a range is a mean over photon energy.", "The lowest plasmon is taken as the first energy at which ε₁ rises through zero with an ε₂ under 2, or under 5 if that zero is sharp. The strongest peak of energy loss can lie far higher. Over 8 eV ε₁ often grazes zero, so the plasmon can be many eV wide, and another zero could have counted. Its energy hasn't been tested against measurement."], "structure": {"cell": {"a": 4.345, "b": 6.145, "c": 13.02}, "sites": [["Nb", "4g", 0, 0.2438, 0], ["Nb", "8l", 0, 0.2529, 0.3306], ["Mn", "2b", 0, 0.5, 0.5], ["Mn", "4i", 0, 0, 0.1665], ["Mn", "4j", 0.5, 0, 0.3334], ["Ru", "2c", 0.5, 0.5, 0]], "relaxed_in": "r²SCAN", "starting_structure": "a calculated one from the Alexandria database"}, "values": {"unscreened_plasma_energy_of_free_electrons_eV": 4.8, "least_unscreened_plasma_energy_over_polarisations_eV": 4.64, "polarisation_of_plasmon_and_onset": "none, as they are those of the mean ε", "lowest_plasmon_eV": 10.81, "interband_onset_eV": null, "reflectance_percent": {"450 nm": 61, "550 nm": 63, "633 nm": 63, "650 nm": 62}, "permittivity_at_633_nm": {"ε1": 19, "ε2": 46}, "interband_ε2": {"0.5 eV": 13, "0.75 eV": 15, "1 eV": 23, "1.25 eV": 26, "1.5 eV": 33, "2 eV": 47, "3 eV": 29, "5 eV": 19}, "colour_CIELAB": {"L*": 84, "a*": -1, "b*": 2, "C*": 2}, "sunlight_absorbed_by_an_opaque_piece_percent": 40, "daylight_through_a_10_nm_film_percent": 9, "width_of_hyperbolic_range_eV": 0.0, "absorption_of_a_small_sphere_in_water_um2_per_um3": {"400 to 700 nm": 7.1, "700 to 1350 nm": 2.5}, "mean_interband_ε2_from_800_to_2500_nm": 22}, "ground_state": {"method": "r²SCAN", "program": "dft", "energy_above_hull_meV_per_atom": 87, "magnetic_order": "none"}, "notes_on_the_results": {"notes": ["The free electrons' plasma energy is 4.80 eV (4.8 along a, 4.9 along b and 4.6 along c). The mean ε₁ first rises through zero at 0.73 eV, but with an ε₂ of 20 that is too damped to count as a plasmon. The lowest zero that is sharp, or has little loss, is the plasmon at 10.81 eV.", "Up to 8 eV, the mean ε₂ of the transitions between bands has a local peak of 48 at 2.0 eV. It is already over 1 at 0.3 eV, the lowest energy that is looked at, so no onset is given. A clear window, in which it stays under 1 just above the plasmon, is looked for only where the plasmon lies under 5 eV.", "Between 0.5 and 5 eV, a small sphere of it in water absorbs with its most prominent peak at 0.71 eV, where its cross-section for each volume is 3.9 μm² per μm³ and ε is −2.3 + 19i for the polarisation that absorbs most. By 5 eV that cross-section has risen further, to 24. The sphere's plasmon needs ε₁ near −3.5 and a small ε₂.", "From 2.48 eV to 2.69 eV, ε₁ is negative for one polarisation and positive for another. But to count as hyperbolic it has to be larger in size than ε₂ in both, and no such range is 0.05 eV wide. Within that stretch it comes nearest at 2.52 eV, where ε is 0.42 + 35i along a, −0.38 + 35i along b and −0.23 + 35i along c."]}, "run_times": {"this_property": ["r²SCAN single point with independent-particle optics (12 atoms, 360 k-points, 180-point k-mesh for the optics, 200 bands, k·p interpolation between the k-points): 4.5 min on 4 vCPUs (AMD EPYC)."]}}